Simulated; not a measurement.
{"material": "HfO2 with Nb on 3.12% of the cation sites and N on 1.56% of the anion sites, stress-free", "wanted": "its permittivity, stiffness and piezoelectric constants", "series": ["Fluorite oxides with 1 Nb on cation sites and 1 N on anion sites, in a cell of 32 formula units, stress-free: the host changes", "HfO2 with 1 X on cation sites and 1 N on anion sites, in a cell of 32 formula units, stress-free: the element X changes", "HfO2 with n Nb on cation sites and n N on anion sites, in a cell of 32 formula units, stress-free: the number n changes"], "method": "Plane-wave PAW DFT in our DFT code, at 0 K, in a neutral periodic cell of 32 formula units, Hf31NbO63N, with a smooth cutoff centred at 570 eV (510 in HSE06). Structures were searched with the learned potential PET-MAD, and relaxed on the forces of r²SCAN+rVV10. The cations are in one fixed quasi-random arrangement. Vacancies and guest anions are on the lowest sites that a search of each stress-free phase found. The search for the tetragonal phase leans against forms in which Hf and Zr lose their eighth bond, so such a form can lie lower. The cell's edges are relaxed and its angles held, but for the monoclinic one. Values in r²SCAN, PBEsol, LDA and HSE06 are each relaxed again in that functional, on its own lattice. Gaps are between the last filled and the first empty level on four k-points that include Γ, after a search for lower electronic states. Optical permittivities and Born charges are by perturbation theory, on k-points that our DFT code refines. The ions' harmonic response, the stiffness and the Berry phases are by finite differences on the k-point (¼, ¼, ¼), and in HSE06 on those four points.", "definitions": "Permittivities are relative and at fixed strain, stiffnesses are at fixed field, and piezoelectric constants are the proper ones. All are those of one domain, with no part from moving walls, hopping defects or a change of phase. Axes 1, 2 and 3 are x, y and z, which lie along or near each cell's a, b and c. In the polar phase a is the long axis, and c points along the polarisation as counted from the fluorite structure. The tetragonal phase has a cell like the fluorite's, and its fourfold axis is that of its largest shift, which is usually a. d33f is along c, with the plane across it clamped. A mean is a third of the trace. The effective polar frequency is that at which one vibration with all the Born charges' strength would give the ions' part of the permittivity. The shifts are means along axis 3, for a field or a strain along it, and linearity is tested only there. Coordinations are Hoppe's effective ones.", "known_errors": ["Mean errors of r²SCAN+rVV10 against measurements at room temperature, with marks that were set beforehand: monoclinic and polar fluorites' static permittivity, 17% on 4 values (mark 25%); bulk yttria-stabilised zirconia's static permittivity, 21% on 4 values (mark 20%) and 44% on 1 change with doping, which misses; doped tetragonal and cubic films' static permittivity, 41% on 6 values (mark 25%), which misses; yttria-stabilised zirconia's optical permittivity, 9% on 1 value (mark 10%).", "For HfO2 and its alloys alone, the sizes were off by these amounts: static permittivity −31 to +145% (8 values).", "For ZrO2 and its alloys alone, the sizes were off by these amounts: static permittivity −11 to +27% (6 values); optical permittivity +9% (1 value).", "Laboratories differ by up to about half on these permittivities. Stiffnesses, piezoelectric constants, strained films and uncompensated vacancies weren't checked against measurements.", "Against denser k-meshes, in one or two doped cells, the semilocal permittivities, stiffnesses and e33 moved by 0.2% at most, and the shears' e by under 2%, but the one k-point splits tetragonal HfO2's two equal principal values by up to 6%.", "In 16 polar cells VASP, along our DFT code's patterns of shifts, differed on average by 2.9% in the ions' part of ε33, 3.7% in e33 and 0.6% in C33.", "In 3 doped hafnias, the standard deviation between two or three quasi-random arrangements was 0 to 2% in the monoclinic phase's mean static permittivity, 1 to 5% in the polar one's, 18 to 39% in the tetragonal one's and 7 to 43% in e33.", "In 5 doped zirconias, the standard deviation between two or three quasi-random arrangements was 0 to 1% in the monoclinic phase's mean static permittivity, 1 to 10% in the polar one's, 2 to 7% in the tetragonal one's and 3 to 32% in e33."], "doubts": ["Some of these results are doubtful; see the notes after them."], "phases": {"polar orthorhombic (Pca2₁)": {"mean_static_permittivity": {"r²SCAN+rVV10": 21.6, "r²SCAN": 22.3, "PBEsol": 22.9, "LDA": 21.7, "HSE06": 21.5}, "static_permittivity_11_22_33": {"r²SCAN+rVV10": [19.0, 23.4, 22.3], "r²SCAN": [19.4, 24.4, 23.1], "PBEsol": [20.2, 25.4, 23.2], "LDA": [19.3, 24.0, 21.7], "HSE06": [18.6, 23.3, 22.5]}, "mean_optical_permittivity": {"r²SCAN+rVV10": 4.84, "r²SCAN": 4.81, "PBEsol": 5.26, "LDA": 5.28, "HSE06": 4.51}, "e33_C_per_m2": {"r²SCAN+rVV10": -1.38, "r²SCAN": -1.27, "PBEsol": -1.31, "LDA": -1.43, "HSE06": -1.31}, "e31_C_per_m2": {"r²SCAN+rVV10": -1.74, "r²SCAN": -2.03, "PBEsol": -1.68, "LDA": -1.38, "HSE06": -2.08}, "e32_C_per_m2": {"r²SCAN+rVV10": -1.54, "r²SCAN": -1.57, "PBEsol": -1.49, "LDA": -1.42, "HSE06": -1.54}, "e15_C_per_m2": {"r²SCAN+rVV10": -0.27, "r²SCAN": -0.34, "PBEsol": -0.27, "LDA": -0.2, "HSE06": -0.36}, "e24_C_per_m2": {"r²SCAN+rVV10": 0.68, "r²SCAN": 0.68, "PBEsol": 0.73, "LDA": 0.75, "HSE06": 0.59}, "d33_pm_per_V": {"r²SCAN+rVV10": -1.8, "r²SCAN": -1.4, "PBEsol": -1.8, "LDA": -2.3, "HSE06": -1.5}, "d31_pm_per_V": {"r²SCAN+rVV10": -3.0, "r²SCAN": -4.2, "PBEsol": -3.0, "LDA": -1.7, "HSE06": -4.5}, "d32_pm_per_V": {"r²SCAN+rVV10": -2.0, "r²SCAN": -1.9, "PBEsol": -2.0, "LDA": -1.9, "HSE06": -1.7}, "d15_pm_per_V": {"r²SCAN+rVV10": -2.8, "r²SCAN": -3.7, "PBEsol": -2.9, "LDA": -1.9, "HSE06": -3.9}, "d24_pm_per_V": {"r²SCAN+rVV10": 6.9, "r²SCAN": 7.0, "PBEsol": 8.0, "LDA": 7.8, "HSE06": 5.9}, "d33f_pm_per_V": {"r²SCAN+rVV10": -3.36, "r²SCAN": -3.08, "PBEsol": -3.34, "LDA": -3.51, "HSE06": -3.14}, "C11_C22_C33_GPa": {"r²SCAN+rVV10": [407, 418, 411], "r²SCAN": [381, 416, 412], "PBEsol": [389, 399, 392], "LDA": [430, 419, 407], "HSE06": [373, 422, 418]}, "C23_C13_C12_GPa": {"r²SCAN+rVV10": [135, 118, 155], "r²SCAN": [134, 109, 142], "PBEsol": [132, 118, 150], "LDA": [142, 135, 171], "HSE06": [134, 105, 139]}, "C44_C55_C66_GPa": {"r²SCAN+rVV10": [98, 99, 141], "r²SCAN": [97, 92, 135], "PBEsol": [91, 92, 133], "LDA": [96, 102, 143], "HSE06": [99, 91, 134]}, "Hill_bulk_and_shear_moduli_GPa": {"r²SCAN+rVV10": [228, 121], "r²SCAN": [219, 118], "PBEsol": [220, 113], "LDA": [239, 120], "HSE06": [218, 118]}, "gap_eV": {"r²SCAN+rVV10": 3.62, "r²SCAN": 3.65, "PBEsol": 3.22, "LDA": 3.21, "HSE06": 4.74}, "lattice_constants_A": {"r²SCAN+rVV10": [5.231, 5.013, 5.043], "r²SCAN": [5.248, 5.025, 5.059], "PBEsol": [5.228, 5.013, 5.041], "LDA": [5.181, 4.973, 4.997], "HSE06": [5.246, 5.029, 5.06]}, "what_explains_them_in_r²SCAN+rVV10": {"volume_per_cation_site_A3": 33.06, "density_g_per_cm3": 10.434, "by_element": {"Nb": {"coordination": 6.3, "bond_A": 2.054, "bader_charge_e": 2.78, "mean_born_charge_e": 5.95, "shift_against_O_pm_per_MV_per_cm": 0.89, "shift_against_O_pm_per_percent_of_strain": -1.04}, "Hf": {"coordination": 6.8, "bond_A": 2.132, "bader_charge_e": 2.73, "mean_born_charge_e": 5.22, "shift_against_O_pm_per_MV_per_cm": 0.69, "shift_against_O_pm_per_percent_of_strain": -1.02}, "O": {"coordination": 3.4, "bond_A": 2.129, "bader_charge_e": -1.36, "mean_born_charge_e": -2.61}, "N": {"coordination": 3.4, "bond_A": 2.081, "bader_charge_e": -1.6, "mean_born_charge_e": -3.16, "shift_against_O_pm_per_MV_per_cm": 0.31, "shift_against_O_pm_per_percent_of_strain": -0.53}}, "largest_shear_stress_that_the_held_shape_leaves_GPa": 0.2, "anions'_mean_polar_shift_A": 0.285, "vacancies'_and_guest_anions'_sites": [{"what": "N", "bonded_sites": ["Hf", "Hf", "Hf", "Nb"], "nearest_dopant_A": 2.1}], "effective_polar_frequency_per_cm": 311, "ions'_part_of_the_permittivity_33": {"linear": 17.5, "between fields of ±1 MV/cm": 17.5}, "with_the_ions_clamped": {"e33_C_per_m2": 0.63, "C33_GPa": 457}, "ions'_part_of_e33_C_per_m2": {"linear": -2.01, "between strains of ±0.5%": -2.01}}}, "tetragonal (P4₂/nmc)": {"mean_static_permittivity": {"r²SCAN+rVV10": 78.3, "r²SCAN": 29.8, "PBEsol": 84.6, "LDA": 55.3, "HSE06": 27.8}, "static_permittivity's_principal_values": {"r²SCAN+rVV10": [17.2, 101.0, 116.8], "r²SCAN": [18.3, 34.8, 36.3], "PBEsol": [18.4, 108.6, 126.9], "LDA": [18.6, 71.7, 75.6], "HSE06": [18.4, 31.8, 33.1]}, "mean_optical_permittivity": {"r²SCAN+rVV10": 4.86, "r²SCAN": 4.77, "PBEsol": 5.28, "LDA": 5.33, "HSE06": 4.48}, "Hill_bulk_and_shear_moduli_GPa": {"r²SCAN+rVV10": [202, 65]}, "gap_eV": {"r²SCAN+rVV10": 3.88, "r²SCAN": 3.9, "PBEsol": 3.47, "LDA": 3.47, "HSE06": 5.01}, "lattice_constants_A": {"r²SCAN+rVV10": [5.179, 5.046, 5.046], "r²SCAN": [5.214, 5.066, 5.087], "PBEsol": [5.17, 5.044, 5.044], "LDA": [5.102, 5.003, 5.003], "HSE06": [5.207, 5.089, 5.068]}, "share_of_Hf_and_Zr_with_eight_bonds_of_those_that_vacancies_allow": {"r²SCAN+rVV10": 1.0, "r²SCAN": 0.48, "PBEsol": 1.0, "LDA": 1.0, "HSE06": 0.48}, "what_explains_them_in_r²SCAN+rVV10": {"volume_per_cation_site_A3": 32.97, "density_g_per_cm3": 10.464, "by_element": {"Nb": {"coordination": 4.4, "bond_A": 1.951, "bader_charge_e": 2.73, "mean_born_charge_e": 5.68, "shift_against_O_pm_per_MV_per_cm": 3.88}, "Hf": {"coordination": 6.6, "bond_A": 2.139, "bader_charge_e": 2.74, "mean_born_charge_e": 5.3, "shift_against_O_pm_per_MV_per_cm": 4.23}, "O": {"coordination": 3.3, "bond_A": 2.135, "bader_charge_e": -1.37, "mean_born_charge_e": -2.65}, "N": {"coordination": 2.6, "bond_A": 2.014, "bader_charge_e": -1.57, "mean_born_charge_e": -3.06, "shift_against_O_pm_per_MV_per_cm": 1.42}}, "anions'_mean_tetragonal_shift_along_a_b_c_A": [0.27, 0.02, 0.02], "vacancies'_and_guest_anions'_sites": [{"what": "N", "bonded_sites": ["Hf", "Hf", "Hf", "Nb"], "nearest_dopant_A": 2.1}], "effective_polar_frequency_per_cm": 149, "ions'_part_of_the_permittivity_33": {"linear": 103.8, "between fields of ±1 MV/cm": 103.2}}}, "monoclinic (P2₁/c)": {"mean_static_permittivity": {"r²SCAN+rVV10": 17.8, "r²SCAN": 18.2, "PBEsol": 18.8, "LDA": 17.9, "HSE06": 17.5}, "static_permittivity's_principal_values": {"r²SCAN+rVV10": [14.4, 18.8, 20.3], "r²SCAN": [14.7, 19.1, 20.7], "PBEsol": [15.1, 19.6, 21.5], "LDA": [14.4, 18.8, 20.6], "HSE06": [14.4, 18.3, 19.8]}, "mean_optical_permittivity": {"r²SCAN+rVV10": 4.69, "r²SCAN": 4.65, "PBEsol": 5.07, "LDA": 5.1, "HSE06": 4.36}, "Hill_bulk_and_shear_moduli_GPa": {"r²SCAN+rVV10": [196, 104]}, "gap_eV": {"r²SCAN+rVV10": 3.69, "r²SCAN": 3.7, "PBEsol": 3.29, "LDA": 3.29, "HSE06": 4.77}, "lattice_constants_A": {"r²SCAN+rVV10": [5.264, 5.087, 5.178], "r²SCAN": [5.296, 5.11, 5.176], "PBEsol": [5.272, 5.092, 5.171], "LDA": [5.22, 5.047, 5.135], "HSE06": [5.302, 5.121, 5.168]}, "what_explains_them_in_r²SCAN+rVV10": {"angles_deg": [90.0, 90.0, 99.3], "volume_per_cation_site_A3": 34.21, "density_g_per_cm3": 10.085, "by_element": {"Nb": {"coordination": 6.3, "bond_A": 2.056, "bader_charge_e": 2.78, "mean_born_charge_e": 5.84, "shift_against_O_pm_per_MV_per_cm": 0.65}, "Hf": {"coordination": 6.7, "bond_A": 2.126, "bader_charge_e": 2.72, "mean_born_charge_e": 5.16, "shift_against_O_pm_per_MV_per_cm": 0.5}, "O": {"coordination": 3.4, "bond_A": 2.125, "bader_charge_e": -1.36, "mean_born_charge_e": -2.58}, "N": {"coordination": 3.5, "bond_A": 2.103, "bader_charge_e": -1.62, "mean_born_charge_e": -3.13, "shift_against_O_pm_per_MV_per_cm": 0.04}}, "largest_shear_stress_that_the_held_shape_leaves_GPa": 0.2, "vacancies'_and_guest_anions'_sites": [{"what": "N", "bonded_sites": ["Hf", "Hf", "Hf", "Nb"], "nearest_dopant_A": 2.1}], "effective_polar_frequency_per_cm": 347, "ions'_part_of_the_permittivity_33": {"linear": 14.0, "between fields of ±1 MV/cm": 14.0}}}}, "changes": {"from": "HfO2, stress-free", "the polar phase's mean static permittivity": {"r²SCAN+rVV10": 0.7, "r²SCAN": 0.7, "PBEsol": 0.6, "LDA": 0.6, "HSE06": 0.7, "methods_agree_on_the_sign": "yes"}, "the polar phase's e33, in C/m²": {"r²SCAN+rVV10": 0.02, "r²SCAN": 0.0, "PBEsol": 0.03, "LDA": 0.04, "HSE06": -0.01, "methods_agree_on_the_sign": "too close to tell"}, "the polar phase's d33 with its plane clamped, in pm/V": {"r²SCAN+rVV10": 0.06, "r²SCAN": 0.02, "PBEsol": 0.08, "LDA": 0.13, "HSE06": -0.03, "methods_agree_on_the_sign": "too close to tell"}, "the tetragonal phase's mean static permittivity": {"r²SCAN+rVV10": -1.3, "r²SCAN": -92.3, "PBEsol": -0.8, "LDA": -0.9, "HSE06": -53.5, "methods_agree_on_the_sign": "yes"}, "the monoclinic phase's mean static permittivity": {"r²SCAN+rVV10": 0.5, "r²SCAN": 0.6, "PBEsol": 0.6, "LDA": 0.4, "HSE06": 0.5, "methods_agree_on_the_sign": "yes"}}, "r²SCAN+rVV10_structure_of_the_polar_phase": {"cell_A": [[10.463, 0.0, 0.0], [0.0, 10.026, 0.0], [0.0, 0.0, 10.086]], "fractional_positions": {"Nb": "0.9908 0.9849 0.9962", "Hf": "0.9835 0.9912 0.5001; 0.0159 0.7612 0.7514; 0.0174 0.7578 0.2521; 0.9836 0.4915 0.0000; 0.9838 0.4920 0.5005; 0.0158 0.2591 0.7499; 0.0152 0.2586 0.2510; 0.7653 0.9924 0.7506; 0.7674 0.9932 0.2475; 0.7332 0.7580 0.9992; 0.7334 0.7595 0.4998; 0.7660 0.4916 0.7502; 0.7661 0.4909 0.2504; 0.7343 0.2574 0.9995; 0.7334 0.2591 0.5006; 0.4836 0.9908 0.0002; 0.4835 0.9911 0.5006; 0.5154 0.7590 0.7501; 0.5165 0.7586 0.2505; 0.4835 0.4915 0.9999; 0.4831 0.4915 0.4997; 0.5154 0.2591 0.7498; 0.5164 0.2591 0.2498; 0.2646 0.9905 0.7517; 0.2673 0.9914 0.2520; 0.2317 0.7613 0.0003; 0.2336 0.7590 0.5012; 0.2656 0.4920 0.7500; 0.2658 0.4909 0.2481; 0.2353 0.2573 0.9973; 0.2334 0.2587 0.5000", "O": "0.8646 0.8578 0.8756; 0.8821 0.8557 0.6248; 0.8668 0.8543 0.3725; 0.8901 0.8577 0.1201; 0.9327 0.5911 0.8215; 0.8157 0.5897 0.5690; 0.9338 0.5884 0.3194; 0.8162 0.5903 0.0705; 0.8665 0.3555 0.8748; 0.8825 0.3556 0.6251; 0.8674 0.3537 0.3748; 0.8838 0.3538 0.1244; 0.9337 0.0904 0.8233; 0.8163 0.0903 0.5702; 0.9343 0.0889 0.3189; 0.8155 0.0870 0.0656; 0.6161 0.8957 0.8749; 0.6325 0.8957 0.6253; 0.6173 0.8958 0.3747; 0.6349 0.8933 0.1249; 0.6837 0.6617 0.8188; 0.5654 0.6617 0.5677; 0.6839 0.6603 0.3188; 0.5654 0.6610 0.0682; 0.6166 0.3952 0.8748; 0.6324 0.3958 0.6249; 0.6170 0.3950 0.3750; 0.6337 0.3947 0.1247; 0.6835 0.1618 0.8177; 0.5657 0.1612 0.5684; 0.6850 0.1610 0.3181; 0.5660 0.1600 0.0691; 0.3676 0.8537 0.8755; 0.3821 0.8551 0.6258; 0.3677 0.8541 0.3758; 0.3830 0.8552 0.1257; 0.4345 0.5883 0.8175; 0.3160 0.5891 0.5689; 0.4339 0.5882 0.3174; 0.3150 0.5879 0.0671; 0.3665 0.3550 0.8748; 0.3824 0.3546 0.6245; 0.3663 0.3548 0.3742; 0.3836 0.3540 0.1241; 0.4333 0.0897 0.8200; 0.3152 0.0887 0.5668; 0.4348 0.0892 0.3186; 0.3150 0.0887 0.0691; 0.1325 0.8957 0.6248; 0.1176 0.8950 0.3767; 0.1326 0.8953 0.1297; 0.1835 0.6612 0.8187; 0.0659 0.6614 0.5686; 0.1847 0.6604 0.3196; 0.0678 0.6575 0.0733; 0.1161 0.3956 0.8749; 0.1325 0.3958 0.6245; 0.1162 0.3952 0.3741; 0.1332 0.3878 0.1238; 0.1857 0.1650 0.8140; 0.0648 0.1614 0.5678; 0.1833 0.1610 0.3170; 0.0628 0.1504 0.0633", "N": "0.1116 0.9007 0.8804"}}, "notes_on_the_results": {"doubts": ["In r²SCAN and HSE06 the tetragonal cell has distorted with the cell's own period, and only 48% of the Hf and Zr that could have eight bonds keep them. That can halve its permittivity. The other methods are in a less distorted form.", "The methods disagree widely on the tetragonal phase's mean static permittivity: from 27.8 to 84.6."]}, "run_times": ["one phase's search with PET-MAD, and its r²SCAN+rVV10 relaxations in our DFT code, 6 runs (96 atoms): 564 to 1,546 s each on 8 vCPUs (AMD EPYC).", "r²SCAN+rVV10 relaxations and responses to fields and strains, for 3 phases, in our DFT code (96 atoms): 4,595 s on 16 vCPUs (AMD EPYC).", "the phases relaxed again in r²SCAN, in our DFT code, with steps from PET-MAD (96 atoms): 190 s on 8 vCPUs (AMD EPYC).", "r²SCAN relaxations and responses to fields and strains, for 3 phases, in our DFT code (96 atoms): 3,333 s on 16 vCPUs (AMD EPYC).", "the phases relaxed again in PBEsol, in our DFT code, with steps from PET-MAD (96 atoms): 100 s on 8 vCPUs (AMD EPYC).", "PBEsol relaxations and responses to fields and strains, for 3 phases, in our DFT code (96 atoms): 1,726 s on 16 vCPUs (Intel Xeon).", "the phases relaxed again in LDA, in our DFT code, with steps from PET-MAD (96 atoms): 160 s on 8 vCPUs (AMD EPYC).", "LDA relaxations and responses to fields and strains, for 3 phases, in our DFT code (96 atoms): 1,049 s on 16 vCPUs (AMD EPYC).", "HSE06 relaxations and responses to fields and strains, for 3 phases, in our DFT code (96 atoms): 478 s on one H200."]}